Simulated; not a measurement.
{"formula": "Mn2ScTaO6", "space_group": "P2_1/c", "property": "magnetic ordering temperature, exchange couplings and magnons", "method": {"name": "r²SCAN+U (U = 1.7 eV on Mn) fit to collinear orders' energies, with a classical Monte Carlo", "program": "The DFT code and UppASD 6.0.2", "known_error": "On oxides and fluorides with a U it was mostly too low, and came within a quarter of the measured ordering temperature for 7 of 9 in our first test but only 1 of 11 in a second, where it gave 0.1 to 2 times the measured one, and it was far too high for a ferromagnetic iodide."}, "notes": ["These values belong to the calculated collinear order, which may well not be the real one, and another order would have others.", "The couplings are from the energies of collinear orders, with the relaxed crystal held. 24 runs were made, in cells of up to 40 atoms. The k-meshes have 24 to 36 points.", "The model leaves out anisotropy, which can hold a collinear order against a small gain.", "The Curie–Weiss temperature is much rougher than an ordering temperature, and can have the wrong sign where couplings compete.", "A coupling's neighbours are the number of such pairs that an atom of its first site has, on average.", "With the same couplings, quantum spins S would have mean-field and Curie–Weiss temperatures (S + 1)/S times as large as these classical ones.", "With a U the couplings and magnons may still be too strong. Classical spins order too low, which can hide that in the temperature.", "The values leave out spin–orbit coupling.", "The remaining notes are on the crystal's structure and ground state.", "In our tests on oxides of divalent Mn or Ni, the gap in r²SCAN with a U was mostly too narrow, by up to 1.8 eV.", "r²SCAN+U can choose the wrong magnetic order, or give one to a crystal that really has none."], "caution": "Some of these results are doubtful; see the notes after them.", "values": {"neel_temperature_K": null, "mean_field_temperature_K": null, "curie_weiss_temperature_K": -84, "model_keeps_the_order": false, "magnon_bandwidth_meV": null, "mean_spins_with_what_they_induce_μB": {"Mn": 5.0}, "chief_couplings": [{"pair": "Mn–Mn", "distance_Å": 3.76, "neighbours": 2, "spins": "opposed", "J_meV": -0.89}, {"pair": "Mn–Mn", "distance_Å": 3.87, "neighbours": 2, "spins": "opposed", "J_meV": -2.85}, {"pair": "Mn–Mn", "distance_Å": 3.87, "neighbours": 1, "spins": "parallel", "J_meV": -1.99}, {"pair": "Mn–Mn", "distance_Å": 3.94, "neighbours": 1, "spins": "parallel", "J_meV": -2.48}, {"pair": "Mn–Mn", "distance_Å": 5.21, "neighbours": 2, "spins": "opposed", "J_meV": -1.79}, {"pair": "Mn–Mn", "distance_Å": 5.21, "neighbours": 2, "spins": "opposed", "J_meV": -1.69}, {"pair": "Mn–Mn", "distance_Å": 5.3, "neighbours": 2, "spins": "parallel", "J_meV": -0.52}, {"pair": "Mn–Mn", "distance_Å": 5.49, "neighbours": 2, "spins": "parallel", "J_meV": -0.5}, {"pair": "Mn–Mn", "distance_Å": 5.71, "neighbours": 2, "spins": "opposed", "J_meV": -0.09}, {"pair": "Mn–Mn", "distance_Å": 6.3, "neighbours": 1, "spins": "parallel", "J_meV": -0.15}, {"pair": "Mn–Mn", "distance_Å": 6.34, "neighbours": 1, "spins": "parallel", "J_meV": -0.47}]}, "structure": {"cell": {"a": 5.305, "b": 5.488, "c": 9.391, "beta": 124.33}, "sites": [["Mn", "4e", 0.2554, 0.0458, 0.7479], ["Sc", "2a", 0, 0, 0], ["Ta", "2d", 0.5, 0, 0.5], ["O", "4e", 0.1371, 0.0607, 0.2582], ["O", "4e", 0.2489, 0.6792, 0.0603], ["O", "4e", 0.3965, 0.1937, 0.069]], "relaxed_in": "r²SCAN+U (U = 1.7 eV on Mn)", "starting_structure": "a calculated one from the Alexandria database"}, "ground_state": {"method": "r²SCAN+U", "program": "dft", "energy_above_hull_meV_per_atom": 25, "magnetic_order": "antiferromagnetic"}, "notes_on_the_results": {"notes": ["They are fitted to E = −Σ J e·e over pairs of unit vectors, so a positive J favours parallel spins. There are 15 couplings, out to 7.6 Å, which take in those of longer bonds. Of the couplings, 4 are too small to tell from none, and taken as none. The fit has no separate term for 5 bonds within that reach, the shortest at 6.64 Å, so their couplings are either missing or taken in by others. The fit misses the energies by 0.04 meV per spin, where those energies span 15 meV per spin.", "All of one atom's couplings add up to: Mn +7.45 meV. In such a sum each counts as positive where it favours this order. In the model, parallel spins lie 15 meV per spin above this order, with the structure held.", "Cooled in UppASD, the model ends in a spiral or canted state, 0.55 meV per spin below this order. That gain is 12.8% of the cooled state's energy. In that state the Mn–Mn pairs at 3.87 Å that are opposed in this order have a mean cosine of −0.50, and the Mn–Mn pairs at 3.94 Å that are parallel in this order have a mean cosine of −0.11.", "In a classical Monte Carlo (UppASD) the cooled state orders at 15 K, against 33 K in mean field. Since that state isn't the collinear order that was calculated, neither of its temperatures is given as a value.", "The remaining notes are on the crystal's structure and ground state.", "Another structure of this formula, one from our own calculations in space group R3, lies 23 meV per atom below the crystal."]}, "run_times": {"this_property": ["r²SCAN+U single point, 21 runs (spin-polarised): from 9 s (20 atoms, 36 k-points) to 28 s (40 atoms, 3×3×3 k-mesh) on 16 vCPUs, summing to 6.2 min.", "r²SCAN+U single point, 3 runs (20 atoms, 36 k-points, spin-polarised): 19 to 24 s each on 4 vCPUs (AMD EPYC), summing to 66 s.", "UppASD, classical Heisenberg Monte Carlo temperature scan with the model's ground state (4 spins and 36 couplings per cell, supercells of some thousands of spins): 40 s on 16 vCPUs (AMD EPYC).", "Together these used 1.9 vCPU-hours."]}}